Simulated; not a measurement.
{"formula": "Sr3La3Si4", "space_group": "Amm2", "property": "magnetic ground state among collinear orders", "method": {"name": "r²SCAN", "program": "dft", "known_error": "On metals with no moment on V to Ni or in an f shell in our tests, it told rightly whether a magnet has a net moment or is an antiferromagnet in 4 of 7, gave moments to 7 of 18 that have no magnetic order, and made weak magnets' moments several times too large. Its competing phases and elements may have used any of our builds. Put on one zero, their energies agreed within 0.13 meV per atom in nine of ten, but about one magnetic run in fifty ended in another state."}, "notes": ["The moments are spins alone, and a site's is that within a sphere whose radius is about 0.4 of its atom's shortest bond.", "A label such as La2 counts that element's sites, in the structure's order."], "caution": "Some of these results are doubtful; see the notes after them.", "values": {"magnetic_order": "antiferromagnetic", "kind_of_order_is_decided_in_this_method": true, "net_moment_μB_per_formula_unit": 0.0, "site_moments_μB": {"La2": [0.14, -0.14]}, "list_of_orders": [{"order": "the ground state's order", "energy_meV_per_magnetic_atom": -13.0}, {"order": "parallel spins", "energy_meV_per_magnetic_atom": 0}, {"order": "no moments", "energy_meV_per_magnetic_atom": 11.7}]}, "structure": {"cell": {"a": 4.603, "b": 11.262, "c": 11.482}, "sites": [["Sr", "2a", 0, 0, 0], ["Sr", "4e", 0.5, 0.2479, 0.0766], ["La", "2a", 0, 0, 0.6544], ["La", "4d", 0, 0.174, 0.328], ["Si", "2b", 0.5, 0, 0.2275], ["Si", "2b", 0.5, 0, 0.437], ["Si", "4e", 0.5, 0.1085, 0.8198]], "relaxed_in": "r²SCAN", "starting_structure": "a calculated one from the Alexandria database"}, "ground_state": {"method": "r²SCAN", "program": "dft", "energy_above_hull_meV_per_atom": 36}, "notes_on_the_results": {"notes": ["By their coarse meshes of k-points, the list's energies can be several meV off.", "Spins are parallel out to 4.60 Å, and opposed in all of the La2–La2 pairs at 5.99 Å and in none at 6.05 Å. The spins form alternating (001) layers, 5.7 Å apart. Only some starts reach its moments, and DFT often gives such a metal moments that the real one lacks, so this one's may not be real.", "This is the lowest state found from seven collinear starts. The list's distances and energies, per magnetic atom, are from rougher runs with fewer k-points, on the structure relaxed from parallel spins. With the two compared states relaxed and with the full k-points, this state lies 19.4 meV per magnetic atom below parallel spins. Most of the moment lies outside the spheres of the atoms that count as magnetic, so these energies aren't couplings between those atoms' spins. The atoms that count as magnetic here are 2/3 of the La."]}}